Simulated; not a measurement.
{"formula": "Sr(BF4)Br", "space_group": "Pmn2_1", "property": "refractive index and optical absorption", "method": {"name": "r²SCAN by independent particles, moved to HSE06's gap, without excitons, local fields, phonons or spin–orbit coupling", "program": "dft", "known_error": "In our tests on 54 crystals with direct gaps over 1.2 eV, it missed the refractive index measured below the gap by 3% on average, while Abbe numbers were about a quarter too high, and absorption near the edge was often only half the measured."}, "notes": ["The onsets rest on HSE06's gap, which is too narrow in such halides, and leave out excitons, which lower a real edge and so take back part of that error. In our tests on five, that gap lay from 1.5 eV under the measured edge of absorption to 0.3 above it.", "The remaining notes are on the crystal's structure and ground state.", "The gap of a halide in r²SCAN is typically 25 to 35% too narrow, by our tests."], "caution": "Some of these results are doubtful; see the notes after them.", "structure": {"cell": {"a": 5.248, "b": 9.154, "c": 4.51}, "sites": [["Sr", "2a", 0, 0.212, 0], ["B", "2a", 0, 0.626, -0.0702], ["Br", "2a", 0, 0.9691, 0.5042], ["F", "2a", 0, 0.4829, 0.0365], ["F", "2a", 0, 0.6284, 0.6218], ["F", "4b", 0.222, 0.6985, 0.0305]], "relaxed_in": "r²SCAN", "starting_structure": "a calculated one, made by putting other elements into a structure from the Materials Project or the Crystallography Open Database and relaxing it with the learned potential PET-OMat"}, "values": {"refractive_index_at_long_wavelengths": 1.6, "electronic_permittivity": 2.56, "refractive_index_at_589_nm": 1.62, "refractive_index_at_589_nm_by_polarisation": {"along a": 1.63, "along b": 1.61, "along c": 1.61}, "birefringence_at_long_wavelengths": 0.026, "birefringence_at_589_nm": 0.029, "abbe_number": 52, "onset_of_direct_absorption_at_1_per_μm_eV": 6.49, "onset_above_band_gap_eV": 0.35, "onset_of_direct_absorption_at_10_per_μm_eV": 7.27, "direct_absorption_at_589_nm_per_μm": 0, "efficiency_of_an_ideal_solar_cell_0.5_μm_thick_by_direct_absorption_percent": 0.0}, "ground_state": {"method": "r²SCAN", "program": "dft", "energy_above_hull_meV_per_atom": 14, "magnetic_order": "none"}, "notes_on_the_results": {"notes": ["Every transition is moved up by 0.62 eV, which makes the least direct gap 6.24 eV, as in HSE06. The band gap in HSE06 is 6.14 eV, and without phonons nothing is absorbed between the two.", "The transition across r²SCAN's least direct gap, at Γ, is weak: its Kane energy 2|p|²/m is 0.76 eV, as a mean over polarisations (2.3 along a, 0.00 along b and 0.00 along c). The first transition at that point whose mean Kane energy is 1 eV or more lies 1.05 eV higher.", "Some polarisation reaches 1 per μm at 6.31 eV, and at 7.30 eV all of them do, a spread of 0.99 eV. By axis, it is first reached at 6.31 eV along a, 7.30 eV along b and 6.37 eV along c. In between, the strongest absorption falls back to 0.83 per μm, at 6.94 eV.", "Up to 13 eV, the mean ε₂, smoothed by 0.1 eV, has peaks of 2.8 at 7.6 eV, 4.1 at 8.6 eV and 3.5 at 9.3 eV.", "Spin–orbit coupling, which is left out, narrows the band gap by 0.06 eV, and may move the onsets by as much.", "The remaining notes are on the crystal's structure and ground state.", "The crystal's relaxation moved far from the starting structure."]}, "run_times": {"this_property": ["HSE06 single point with band energies (14 atoms, 24 k-points, bands at 3 k-points): 21 s on 16 vCPUs (Intel Xeon).", "r²SCAN single point with independent-particle optics (14 atoms, 72 k-points, 107 bands, k·p interpolation between the k-points): 73 s on 4 vCPUs (Intel Xeon).", "r²SCAN single point with independent-particle optics (14 atoms, 72 k-points, 1 k-point for the optics, 41 empty bands): 32 s on 4 vCPUs (Intel Xeon).", "Together these used 13 vCPU-minutes."]}}